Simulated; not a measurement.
{"formula": "Mn2O3Br", "space_group": "Pnma", "property": "effective masses", "method": {"name": "r²SCAN+U without spin–orbit coupling or phonons, as the bare bands' conductivity masses, averaged over each edge's carriers at 300 K", "program": "The DFT code and BoltzTraP2 26.3.1", "known_error": "We have no test on magnets, whose masses depend strongly on the functional and the U."}, "notes": ["A carrier's mass is the harmonic mean over directions.", "The distance to the next band is the least at one k-point, among the states within 0.1 eV of the edge.", "The moments are held in their order, which a real crystal may have lost at 300 K. Another order, even of nearly the same energy, can halve or double a heavy mass.", "Values are capped at 50 mₑ. A heavier mass is only rough, and the interpolation's noise can make it far too light.", "These masses can depend strongly on the U, and with the same U two codes differed by a quarter in one of our tests. Real carriers in such a crystal may hop as small polarons, which are left out.", "Coordinates of k are in the reciprocal axes of the conventional cell.", "The remaining notes are on the crystal's structure and ground state.", "In our tests on oxides, the gap in r²SCAN with a U missed measured ones by 0.5 eV on average, and was about as often too wide as too narrow.", "r²SCAN+U can choose the wrong magnetic order, or give one to a crystal that really has none."], "caution": "Some of these results are doubtful; see the notes after them.", "structure": {"cell": {"a": 5.851, "b": 6.703, "c": 8.382}, "sites": [["Mn", "4a", 0, 0, 0], ["Mn", "4c", 0.1761, 0.25, 0.2492], ["O", "4c", 0.1704, 0.25, 0.0245], ["O", "8d", 0.0667, 0.5652, 0.7776], ["Br", "4c", 0.1457, 0.25, 0.5443]], "relaxed_in": "r²SCAN+U (U = 1.7 eV on Mn)", "starting_structure": "a calculated one from the Materials Project"}, "values": {"electron_mass_mₑ": 2.0, "electron_masses_by_direction_mₑ": {"along c": 1.6, "along a": 1.6, "along b": 4.6}, "electron_density_of_states_mass_mₑ": 2.1, "effective_density_of_conduction_states_at_300_K_per_cm3": 7.8e+19, "conduction_bottom_at": "Γ", "distance_to_the_next_conduction_band_of_its_spin_eV": 0.13, "hole_mass_mₑ": 2.6, "hole_masses_by_direction_mₑ": {"along a": 1.4, "along b": 2.4, "along c": "over 50"}, "hole_density_of_states_mass_mₑ": 6.3, "effective_density_of_valence_states_at_300_K_per_cm3": 4e+20, "valence_top_at": "near k = (0, 0.39, 0)", "distance_to_the_next_valence_band_of_its_spin_eV": 0.0}, "ground_state": {"method": "r²SCAN+U", "program": "dft", "energy_above_hull_meV_per_atom": 155, "magnetic_order": "antiferromagnetic"}, "notes_on_the_results": {"notes": ["Holes, whose edge lies at a point near k = (0, 0.39, 0): 1.42 mₑ along a, 2.35 along b and 150 along c, with a harmonic mean of 2.64. Their density-of-states mass, with all bands and valleys, is 6.29 mₑ. At the edge's own wavevector, the next band of its spin lies 0.10 eV lower. Among the states within 0.1 eV of the edge, that vertical distance falls to zero.", "The gap of these bands, 0.71 eV, is well under HSE06's, 1.60, but HSE06 can overstate the gaps of such compounds, so either may be the nearer."]}, "run_times": {"this_property": ["r²SCAN+U single point with band energies, 7 runs (24 atoms, 120 k-points, spin-polarised): from 19 s (bands at 1 k-point) to 81 s (bands at 320 k-points) on 16 vCPUs (AMD EPYC), summing to 5.9 min.", "BoltzTraP2, band interpolation and Boltzmann transport (24 atoms, 8 bands, 808 irreducible k-points): 23 s on 4 vCPUs (Intel Xeon).", "Together these used 96 vCPU-minutes."]}}